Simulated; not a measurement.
{"formula": "Sr3SiO", "space_group": "Pnma", "property": "point defect", "of": {"defect": "interstitial H"}, "method": {"name": "DD-RSH-CAM supercell at one k-point, with the atoms held where r²SCAN+rVV10 left them after a search in PBEsol, and corrected for its size", "program": "VASP 6.6.1, with our DFT code for the band gap and the permittivities, and pydefect 0.10.1 for the correction", "known_error": "Hydrogen's levels were 0.13 eV from measured ones on average in eight semiconductors."}, "notes": ["Those differ slightly, which adds to the error of any difference between the runs, and can by itself fail a check.", "Charges from +1 to −1 were calculated, in a supercell of 60 atoms whose images lie 10.0 Å apart. There, at one mean-value k-point, away from Γ, VASP relaxed twelve defect structures with PBEsol, and then, with r²SCAN+rVV10, the best at each charge that the defect held. A relaxation stops, often at its first step in the second functional, once it is predicted to gain under 4 meV more in the first or 8 meV in the second, and that gain is counted. One that runs out of steps may have up to 50 meV left. The size correction (after Kumagai and Oba) uses a static permittivity of 24 to 28 by axis, from our DFT code's perturbation theory with r²SCAN. That functional gives this crystal a direct gap of only 0.50 eV, so the permittivity is a rough one, from a coarse k-mesh that avoids the points of high symmetry.", "VASP then ran DD-RSH-CAM on four of the defect's structures and on the perfect cell, with the atoms held. Those are the states that were stable in r²SCAN or might become so, and the hybrid hasn't tested any other charge. The valence-band top is the perfect cell's highest level, moved by r²SCAN's step from its k-point to the true top, and the gap of 0.6 eV is DD-RSH-CAM's by our DFT code. DD-RSH-CAM's share of exact exchange falls from 100% at short range to 9% at long range, which is the inverse of the crystal's electronic permittivity, and is half way between at 0.4 Å.", "Only its likeliest places were calculated, so a lower one may have been missed. Only the nearest neighbours are listed, so longer bonds may be left out."], "caution": "Some of these results are doubtful; see the notes after them.", "structure": {"cell": {"a": 7.099, "b": 10.046, "c": 7.103}, "sites": [["Sr", "4c", 0.0069, 0.25, 0.0559], ["Sr", "8d", 0.2237, 0.0289, 0.7234], ["Si", "4c", 0.4811, 0.25, -0.0042], ["O", "4a", 0, 0, 0]], "relaxed_in": "r²SCAN+rVV10", "starting_structure": "a measured one from the Crystallography Open Database"}, "values": {"host_band_gap_eV": 0.65, "stable_charges": [1, -1], "further_charges_may_be_stable": true, "transition_levels": [{"charges": "+1/-1", "above_valence_band_eV": 0.59, "below_conduction_band_eV": 0.06}]}, "ground_state": {"method": "r²SCAN+rVV10", "program": "our DFT code", "energy_above_hull_meV_per_atom": 0, "magnetic_order": "none"}, "notes_on_the_results": {"notes": ["As the Fermi level rises through the gap, the defect's charge goes from +1 to −1. (+1/−1) lies 0.59 eV above the valence-band top and 0.06 eV below the conduction-band bottom. It takes more than one electron at once, but there the charge 0 lies 0.06 eV higher by a hydrogen-like estimate, so near that a negative U isn't shown.", "Counting from the valence-band top, the study from r²SCAN+rVV10's energies, in HSE06's gap of 0.7 eV, has (+1/−1) at 0.56 eV. That puts (+1/−1) 0.15 eV below HSE06's conduction-band bottom.", "At a charge of +1, it has 1 Si at 1.59 Å. At a charge of −1, it has 4 Sr at 2.19 to 2.58 Å.", "The level (+1/−1) lies so near the conduction-band bottom that the charge −1 may not be stable. In our tests on nine oxides of Zn, Cd or main-group metals, DD-RSH-CAM's gap was always wider than the measured one, by 0.7 eV on average. So this gap may be too wide, and levels may lie nearer one edge or both than is given.", "The remaining notes are on the crystal's structure and ground state.", "In r²SCAN+rVV10, a gap as narrow as this crystal's is often half the real one, or less."]}, "run_times": {"this_property": ["Our DFT code, r²SCAN DFPT permittivity and Born charges with their ground state (20 atoms, 72 k-points, 576-point k-mesh for the density and further k-points of its own for the field's response): 4.7 min on 16 vCPUs (AMD EPYC).", "Our DFT code, RPA@r²SCAN dielectric matrix at one q-point with its ground state (20 atoms, 2 k-points, 2,113 empty bands, 100 eV screening cutoff): 88 s on 16 vCPUs (AMD EPYC).", "Our DFT code, DD-RSH-CAM single point (20 atoms, 32 k-points): 1.9 min on 32 vCPUs (AMD EPYC).", "Our DFT code, r²SCAN single point, 2 runs (20 atoms): 13 s (24 k-points) and 24 s (72 k-points) on 4 vCPUs (AMD EPYC).", "Our DFT code, r²SCAN single point with band energies (20 atoms, 54 k-points, bands at 74 k-points): 15 s on 16 vCPUs (AMD EPYC).", "Our DFT code, r²SCAN single point with band energies, 2 runs (20 atoms): 17 s (54 k-points, bands at 5 k-points) and 17 s (32 k-points, bands at 4 k-points) on 4 vCPUs (AMD EPYC).", "Our DFT code, HSE06 single point (20 atoms, 32 k-points): 62 s on 32 vCPUs (AMD EPYC).", "Our DFT code, r²SCAN DFPT permittivity and Born charges with their ground state (20 atoms, 3×3×3 k-mesh): 3.2 min on 16 vCPUs (AMD EPYC).", "Our DFT code, r²SCAN DFPT Γ-point phonons with their ground state (20 atoms, 3×3×3 k-mesh): 28 min on 16 vCPUs (AMD EPYC).", "pydefect, finite-size charge corrections, 18 runs: 2 to 4 s each on 4 vCPUs (AMD EPYC), summing to 53 s.", "Its runs, timed or not, include those on the perfect crystal, and the semilocal search for the defect's structures."]}}